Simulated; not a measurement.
{"formula": "MgScGaS4", "space_group": "Imma", "property": "orbital make-up of the electronic states", "method": {"name": "r²SCAN, with Löwdin's projections of the states", "program": "our DFT code", "known_error": "In our tests on 61 crystals, our DFT code and VASP agreed within 0.05 eV on a centre and 1 point on a share nine times in ten, but another choice of orbitals often changes a share by 10 to 60% of itself, and typically moves a centre by 0.1 eV, or by 0.3 for an early metal's d and 0.7 for a metal's p."}, "notes": ["Our DFT code projects the states on free atoms' orbitals, made orthogonal by Löwdin's method, and our own script averages over energy, so counts and shares are approximate.", "A shell's centre is the mean energy of the middle 80% of its filled states, over all its element's atoms, and its marks are the means around their 10% and 90% points. Its count includes its share of the bonds, so a formally empty shell has one too.", "Energies are from the valence-band top, and states are counted down to −17 eV. A shell may have gaps between its marks, so its centre is a mean and needn't be a level. Weight in a distant band can pull a mark far out, and the centre too.", "The shares of the highest filled and the lowest empty state are means over any states that are degenerate with them. Those within 0.3 eV can differ, since a flatter band nearby can outweigh that state.", "The rest of the states lies in shells that aren't named, such as most elements' outer s, or in no orbital, as between the atoms. Most metals' empty p shells aren't projected on, so their neighbours' counts and shares take in part of that weight.", "The d shell of Sc is wide enough to take in part of the neighbours' states, so its weight in the filled states can be too high."], "caution": "The crystal's structure or ground state is in some doubt; see the notes after the results.", "values": {"filled_shells": {"Sc 3d": {"electrons_per_atom": 1.6, "centre_eV": null, "lower_mark_eV": null, "upper_mark_eV": -1.0}, "Ga 4s": {"electrons_per_atom": 0.9, "centre_eV": -7.76, "lower_mark_eV": -12.9, "upper_mark_eV": -5.0}, "Ga 4p": {"electrons_per_atom": 1.6, "centre_eV": null, "lower_mark_eV": null, "upper_mark_eV": -2.2}, "S 3p": {"electrons_per_atom": 4.9, "centre_eV": -2.15, "lower_mark_eV": -4.5, "upper_mark_eV": -0.6}}, "shares_within_0.3_eV_of_the_valence_band_top_percent": {"S 3p": 96, "Sc 3d": 2, "the rest": 2}, "shares_within_0.3_eV_of_the_conduction_band_bottom_percent": {"Sc 3d": 52, "Ga 4s": 24, "S 3p": 11, "Ga 4p": 1, "the rest": 13}, "shares_of_the_highest_filled_state_percent": {"S 3p": 98, "the rest": 2}, "shares_of_the_lowest_empty_state_percent": {"Sc 3d": 51, "Ga 4s": 27, "S 3p": 7, "the rest": 15}}, "structure": {"cell": {"a": 7.339, "b": 7.366, "c": 10.43}, "sites": [["Mg", "4c", 0.25, 0.25, 0.25], ["Sc", "4a", 0, 0, 0], ["Ga", "4e", 0, 0.25, 0.6327], ["S", "8h", 0, 0.008, 0.2456], ["S", "8i", 0.2459, 0.25, 0.0011]], "relaxed_in": "r²SCAN", "starting_structure": "a calculated one from the Alexandria database"}, "ground_state": {"method": "r²SCAN", "program": "our DFT code", "energy_above_hull_meV_per_atom": 37, "magnetic_order": "none"}, "notes_on_the_results": {"notes": ["Part of Sc 3d lies far down, among the s bands, which pull its lower mark down to −9.4 eV, and can pull its centre too, which comes out at −2.73 eV, so neither is given as a value.", "Part of Ga 4p lies far down, among the s bands, which pull its lower mark down to −12.2 eV, and can pull its centre too, which comes out at −6.31 eV, so neither is given as a value.", "The remaining notes are on the crystal's structure and ground state.", "The crystal lies 37 meV per atom above another structure of this formula, one from OQMD in space group Pnma.", "At its size, the gap in r²SCAN is typically 20 to 40% too narrow, by our tests, and can be under half the real one."]}, "run_times": {"this_property": ["Our DFT code, r²SCAN single point with density of states (14 atoms, 5×5×5 k-mesh, 9×9×9 k-mesh for the density of states): 17 s on 16 vCPUs (AMD EPYC)."]}}